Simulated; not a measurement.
{"material": "Zn₀.₃₁₂₅Cd₀.₆₈₇₅Se₀.₈₇₅Te₀.₁₂₅/InP on InP(110)", "family": "junctions between semiconductors of different families", "design": {"substrate": "InP", "face": "110", "first": "Zn0.3125Cd0.6875Se0.875Te0.125", "second": "InP"}, "junction": "Zn₀.₃₁₂₅Cd₀.₆₈₇₅Se₀.₈₇₅Te₀.₁₂₅/InP on InP(110)", "substrate": "InP", "face": "110", "method": "VASP. Each layer is strained to the substrate's lattice and relaxed in r²SCAN+rVV10. Its band edges are HSE06's, plus the shift that spin–orbit coupling gives the valence edge in r²SCAN. A superlattice of the two, relaxed in r²SCAN, lines them up. An alloy's conduction edge is the centre of its lowest unfolded valley. Its valence edge comes from the centre of its cell's three top levels, split again by the standard three-band formula, with its parents' calculated splitting under this strain and the cell's own strength of spin–orbit coupling.", "check_against_measurements": {"summary": "Against 14 measured junctions between families, the barrier for holes missed by 0.38 eV on average and by up to 0.75. Ten have germanium or its tin alloy as one side, six of them from one laboratory, and all ten steps came out too large in size. Only two join a III–V to a II–VI, and both came out about 0.2 eV too small. The other two, with silicon and copper chloride, came out 0.6 eV too small, and silicon-rich layers were left out of these rules after that was seen. Ten were measured on (001), where the offset depends on the interface's make-up, and all were calculated on (110). Barriers for electrons missed by 0.34 on average, their changes were no better than predicting none, and the gaps weren't scored.", "properties": {"barrier for holes": {"bar": "missed, with values 0.38 eV off on average against a bar of 0.34, though its error in a change is 0.17 where predicting no change has 0.49", "least_change_taken_as_resolved": "0.65 eV"}}, "failed": {"barrier for electrons": "an error in a change of 0.34 eV, against a bar of 0.17 and 0.33 for predicting no change"}}, "limits": "The atoms are at rest and the interfaces abrupt. Each layer is taken as coherent and uniform, whether or not it could be grown so. This method's gaps are mostly too small, by up to about 0.3 eV in cubic III–V compounds, 0.5 in cubic II–VI ones and 0.9 in ZnO, so it can close a narrow gap that is really open. Real interfaces between families mix and dope each other, which is left out. Against the centre of the top levels in cells of 256 atoms, in r²SCAN without spin–orbit coupling, an alloy's valence edge was mostly within 0.04 eV, but up to 0.12 too low in alloys of very unlike anions, whose highest, partly localised level lay up to 0.18 above it. The small cell also mixes the valleys, so the conduction edge can lie 0.3 eV above the cell's lowest level, and is then uncertain by about 0.1.", "definition": "A barrier is the step in energy that a carrier meets in passing from the first layer into the second, as the mean of the superlattice's two interfaces. For electrons it is the second layer's conduction edge less the first's, and for holes the first layer's valence edge less the second's.", "barriers_eV": {"HSE06": {"electrons": 0.104, "holes": -0.198}, "HSE06 with spin–orbit coupling": {"electrons": 0.104, "holes": -0.094}}, "alignment_as_calculated": "of type II, with electrons in the first layer and holes in the second, whose edges lie 1.28 eV apart, though its smaller barrier is near enough to zero for the method's error to change the type", "first_layer": {"material": "Zn0.3125Cd0.6875Se0.875Te0.125", "cell": "one special quasirandom structure of 32 atoms", "unstrained_a_by_Vegards_law_A": 6.022, "mean_strain_in_plane_percent": -2.27, "strain_along_growth_axis_percent": 2.33, "mean_tensile_stress_in_plane_GPa": -1.8, "mean_bond_lengths_A": {"Cd–Se": 2.628, "Cd–Te": 2.759, "Zn–Se": 2.46, "Zn–Te": 2.621}, "band_gap_eV": {"HSE06": 1.506, "HSE06 with spin–orbit coupling": 1.375}, "HSE06_valleys_above_conduction_edge_eV": {"Γ": [0.0], "L": [1.76, 1.76, 1.4, 1.41], "X": [2.1, 2.1, 1.8], "Δ": [2.2, 2.2, 1.92]}, "splitting_of_top_two_valence_bands_from_its_parents_under_this_strain_eV": 0.127, "small_cells_own_highest_level_above_the_valence_edge_eV": 0.048, "structure_before_relaxing": {"cell_A": [[8.323, 0.0, 0.0], [0.0, 11.77, 0.0], [0.0, 0.0, 8.635]], "symbols": ["Zn", "Se", "Zn", "Se", "Cd", "Se", "Cd", "Se", "Cd", "Se", "Cd", "Se", "Zn", "Te", "Cd", "Se", "Cd", "Se", "Zn", "Te", "Cd", "Se", "Zn", "Se", "Cd", "Se", "Cd", "Se", "Cd", "Se", "Cd", "Se"], "positions_A": [[0.0, 0.0, 1.079], [0.0, 1.471, 3.238], [2.081, 2.942, 3.238], [2.081, 4.414, 1.079], [0.0, 0.0, 5.397], [0.0, 1.471, 7.555], [2.081, 2.942, 7.555], [2.081, 4.414, 5.397], [0.0, 5.885, 1.079], [0.0, 7.356, 3.238], [2.081, 8.828, 3.238], [2.081, 10.299, 1.079], [0.0, 5.885, 5.397], [0.0, 7.356, 7.555], [2.081, 8.828, 7.555], [2.081, 10.299, 5.397], [4.161, 0.0, 1.079], [4.161, 1.471, 3.238], [6.242, 2.942, 3.238], [6.242, 4.414, 1.079], [4.161, 0.0, 5.397], [4.161, 1.471, 7.555], [6.242, 2.942, 7.555], [6.242, 4.414, 5.397], [4.161, 5.885, 1.079], [4.161, 7.356, 3.238], [6.242, 8.828, 3.238], [6.242, 10.299, 1.079], [4.161, 5.885, 5.397], [4.161, 7.356, 7.555], [6.242, 8.828, 7.555], [6.242, 10.299, 5.397]]}, "structure_after_relaxing": {"cell_A": [[8.323, 0.0, 0.0], [0.0, 11.77, 0.0], [0.0, 0.0, 8.714]], "symbols": ["Zn", "Se", "Zn", "Se", "Cd", "Se", "Cd", "Se", "Cd", "Se", "Cd", "Se", "Zn", "Te", "Cd", "Se", "Cd", "Se", "Zn", "Te", "Cd", "Se", "Zn", "Se", "Cd", "Se", "Cd", "Se", "Cd", "Se", "Cd", "Se"], "positions_A": [[-0.024, 0.114, 1.115], [0.013, 1.517, 3.162], [2.052, 2.919, 3.26], [2.109, 4.241, 1.214], [-0.011, 0.144, 5.42], [-0.082, 1.419, 7.73], [2.031, 2.988, 7.611], [1.994, 4.294, 5.301], [0.07, 5.86, 1.211], [-0.001, 7.22, 3.433], [2.025, 8.892, 3.269], [1.973, 10.447, 1.119], [-0.02, 5.673, 5.336], [0.026, 7.171, 7.49], [2.11, 8.983, 7.642], [2.082, 10.366, 5.429], [4.177, 0.151, 1.123], [4.149, 1.638, 3.293], [6.273, 2.866, 3.343], [6.222, 4.187, 1.086], [4.173, 0.129, 5.413], [4.242, 1.552, 7.601], [6.289, 2.868, 7.533], [6.337, 4.201, 5.429], [4.099, 5.939, 1.095], [4.145, 7.353, 3.291], [6.281, 8.859, 3.259], [6.344, 10.407, 1.127], [4.188, 5.79, 5.424], [4.146, 7.328, 7.591], [6.222, 8.936, 7.654], [6.241, 10.323, 5.429]]}}, "second_layer": {"material": "InP", "cell": "four atoms", "unstrained_a_by_Vegards_law_A": 5.885, "mean_strain_in_plane_percent": 0.0, "strain_along_growth_axis_percent": -0.0, "mean_tensile_stress_in_plane_GPa": -0.0, "mean_bond_lengths_A": {"In–P": 2.548}, "band_gap_eV": {"HSE06": 1.411, "HSE06 with spin–orbit coupling": 1.384}, "HSE06_valleys_above_conduction_edge_eV": {"Γ": [0.0], "L": [0.81, 0.81, 0.81, 0.81], "X": [0.97, 0.97, 0.97], "Δ": [1.04, 1.04, 1.04]}, "r2SCAN_splitting_of_top_two_valence_bands_eV": 0.0, "structure_before_relaxing": {"cell_A": [[4.161, 0.0, 0.0], [0.0, 5.885, 0.0], [0.0, 0.0, 4.161]], "symbols": ["In", "P", "In", "P"], "positions_A": [[0.0, 0.0, 1.04], [0.0, 1.471, 3.121], [2.081, 2.942, 3.121], [2.081, 4.414, 1.04]]}, "structure_after_relaxing": {"cell_A": [[4.161, 0.0, 0.0], [0.0, 5.885, 0.0], [0.0, 0.0, 4.161]], "symbols": ["In", "P", "In", "P"], "positions_A": [[0.0, 0.0, 1.04], [0.0, 1.471, 3.121], [2.081, 2.942, 3.121], [2.081, 4.414, 1.04]]}}, "superlattice_before_relaxing": {"cell_A": [[8.323, 0.0, 0.0], [0.0, 11.77, 0.0], [0.0, 0.0, 34.074]], "symbols": ["Zn", "Se", "Zn", "Se", "Cd", "Se", "Cd", "Se", "Cd", "Se", "Cd", "Se", "Zn", "Te", "Cd", "Se", "Cd", "Se", "Zn", "Te", "Cd", "Se", "Zn", "Se", "Cd", "Se", "Cd", "Se", "Cd", "Se", "Cd", "Se", "Zn", "Se", "Zn", "Se", "Cd", "Se", "Cd", "Se", "Cd", "Se", "Cd", "Se", "Zn", "Te", "Cd", "Se", "Cd", "Se", "Zn", "Te", "Cd", "Se", "Zn", "Se", "Cd", "Se", "Cd", "Se", "Cd", "Se", "Cd", "Se", "In", "P", "In", "P", "In", "P", "In", "P", "In", "P", "In", "P", "In", "P", "In", "P", "In", "P", "In", "P", "In", "P", "In", "P", "In", "P", "In", "P", "In", "P", "In", "P", "In", "P", "In", "P", "In", "P", "In", "P", "In", "P", "In", "P", "In", "P", "In", "P", "In", "P", "In", "P", "In", "P", "In", "P", "In", "P", "In", "P", "In", "P", "In", "P"], "positions_A": [[8.299, 0.114, 1.115], [0.013, 1.517, 3.162], [2.052, 2.919, 3.26], [2.109, 4.241, 1.214], [8.311, 0.144, 5.42], [8.24, 1.419, 7.73], [2.031, 2.988, 7.611], [1.994, 4.294, 5.301], [0.07, 5.86, 1.211], [8.321, 7.22, 3.433], [2.025, 8.892, 3.269], [1.973, 10.447, 1.119], [8.302, 5.673, 5.336], [0.026, 7.171, 7.49], [2.11, 8.983, 7.642], [2.082, 10.366, 5.429], [4.177, 0.151, 1.123], [4.149, 1.638, 3.293], [6.273, 2.866, 3.343], [6.222, 4.187, 1.086], [4.173, 0.129, 5.413], [4.242, 1.552, 7.601], [6.289, 2.868, 7.533], [6.337, 4.201, 5.429], [4.099, 5.939, 1.095], [4.145, 7.353, 3.291], [6.281, 8.859, 3.259], [6.344, 10.407, 1.127], [4.188, 5.79, 5.424], [4.146, 7.328, 7.591], [6.222, 8.936, 7.654], [6.241, 10.323, 5.429], [8.299, 0.114, 9.83], [0.013, 1.517, 11.877], [2.052, 2.919, 11.974], [2.109, 4.241, 9.928], [8.311, 0.144, 14.134], [8.24, 1.419, 16.444], [2.031, 2.988, 16.325], [1.994, 4.294, 14.015], [0.07, 5.86, 9.925], [8.321, 7.22, 12.148], [2.025, 8.892, 11.983], [1.973, 10.447, 9.834], [8.302, 5.673, 14.05], [0.026, 7.171, 16.205], [2.11, 8.983, 16.356], [2.082, 10.366, 14.143], [4.177, 0.151, 9.837], [4.149, 1.638, 12.007], [6.273, 2.866, 12.058], [6.222, 4.187, 9.801], [4.173, 0.129, 14.128], [4.242, 1.552, 16.316], [6.289, 2.868, 16.248], [6.337, 4.201, 14.143], [4.099, 5.939, 9.809], [4.145, 7.353, 12.005], [6.281, 8.859, 11.974], [6.344, 10.407, 9.842], [4.188, 5.79, 14.139], [4.146, 7.328, 16.305], [6.222, 8.936, 16.369], [6.241, 10.323, 14.143], [0.0, 0.0, 18.469], [0.0, 1.471, 20.55], [2.081, 2.942, 20.55], [2.081, 4.414, 18.469], [0.0, 0.0, 22.631], [0.0, 1.471, 24.711], [2.081, 2.942, 24.711], [2.081, 4.414, 22.631], [0.0, 0.0, 26.792], [0.0, 1.471, 28.873], [2.081, 2.942, 28.873], [2.081, 4.414, 26.792], [0.0, 0.0, 30.953], [0.0, 1.471, 33.034], [2.081, 2.942, 33.034], [2.081, 4.414, 30.953], [0.0, 5.885, 18.469], [0.0, 7.356, 20.55], [2.081, 8.828, 20.55], [2.081, 10.299, 18.469], [0.0, 5.885, 22.631], [0.0, 7.356, 24.711], [2.081, 8.828, 24.711], [2.081, 10.299, 22.631], [0.0, 5.885, 26.792], [0.0, 7.356, 28.873], [2.081, 8.828, 28.873], [2.081, 10.299, 26.792], [0.0, 5.885, 30.953], [0.0, 7.356, 33.034], [2.081, 8.828, 33.034], [2.081, 10.299, 30.953], [4.161, 0.0, 18.469], [4.161, 1.471, 20.55], [6.242, 2.942, 20.55], [6.242, 4.414, 18.469], [4.161, 0.0, 22.631], [4.161, 1.471, 24.711], [6.242, 2.942, 24.711], [6.242, 4.414, 22.631], [4.161, 0.0, 26.792], [4.161, 1.471, 28.873], [6.242, 2.942, 28.873], [6.242, 4.414, 26.792], [4.161, 0.0, 30.953], [4.161, 1.471, 33.034], [6.242, 2.942, 33.034], [6.242, 4.414, 30.953], [4.161, 5.885, 18.469], [4.161, 7.356, 20.55], [6.242, 8.828, 20.55], [6.242, 10.299, 18.469], [4.161, 5.885, 22.631], [4.161, 7.356, 24.711], [6.242, 8.828, 24.711], [6.242, 10.299, 22.631], [4.161, 5.885, 26.792], [4.161, 7.356, 28.873], [6.242, 8.828, 28.873], [6.242, 10.299, 26.792], [4.161, 5.885, 30.953], [4.161, 7.356, 33.034], [6.242, 8.828, 33.034], [6.242, 10.299, 30.953]]}, "superlattice_after_relaxing": {"cell_A": [[8.323, 0.0, 0.0], [0.0, 11.77, 0.0], [0.0, 0.0, 34.074]], "symbols": ["Zn", "Se", "Zn", "Se", "Cd", "Se", "Cd", "Se", "Cd", "Se", "Cd", "Se", "Zn", "Te", "Cd", "Se", "Cd", "Se", "Zn", "Te", "Cd", "Se", "Zn", "Se", "Cd", "Se", "Cd", "Se", "Cd", "Se", "Cd", "Se", "Zn", "Se", "Zn", "Se", "Cd", "Se", "Cd", "Se", "Cd", "Se", "Cd", "Se", "Zn", "Te", "Cd", "Se", "Cd", "Se", "Zn", "Te", "Cd", "Se", "Zn", "Se", "Cd", "Se", "Cd", "Se", "Cd", "Se", "Cd", "Se", "In", "P", "In", "P", "In", "P", "In", "P", "In", "P", "In", "P", "In", "P", "In", "P", "In", "P", "In", "P", "In", "P", "In", "P", "In", "P", "In", "P", "In", "P", "In", "P", "In", "P", "In", "P", "In", "P", "In", "P", "In", "P", "In", "P", "In", "P", "In", "P", "In", "P", "In", "P", "In", "P", "In", "P", "In", "P", "In", "P", "In", "P", "In", "P"], "positions_A": [[8.309, 0.107, 1.001], [0.01, 1.45, 3.124], [2.044, 2.861, 3.223], [2.078, 4.246, 1.18], [8.304, 0.104, 5.402], [8.233, 1.368, 7.72], [2.025, 2.932, 7.601], [1.99, 4.223, 5.275], [0.094, 5.996, 1.027], [8.323, 7.143, 3.403], [2.016, 8.824, 3.301], [1.956, 10.348, 1.113], [8.302, 5.605, 5.308], [0.022, 7.109, 7.466], [2.098, 8.928, 7.636], [2.078, 10.332, 5.431], [4.159, 0.098, 1.038], [4.145, 1.573, 3.244], [6.274, 2.797, 3.381], [6.234, 4.293, 1.235], [4.171, 0.096, 5.398], [4.238, 1.499, 7.603], [6.281, 2.819, 7.559], [6.332, 4.14, 5.453], [4.057, 6.001, 1.02], [4.133, 7.288, 3.312], [6.278, 8.779, 3.257], [6.352, 10.343, 1.11], [4.18, 5.723, 5.436], [4.141, 7.279, 7.589], [6.224, 8.881, 7.625], [6.235, 10.281, 5.402], [8.295, 0.054, 9.811], [0.01, 1.455, 11.86], [2.05, 2.855, 11.95], [2.105, 4.195, 9.915], [8.306, 0.099, 14.129], [8.222, 1.52, 16.367], [2.058, 3.074, 16.388], [1.987, 4.229, 13.983], [0.064, 5.817, 9.916], [8.319, 7.192, 12.133], [2.021, 8.877, 12.007], [1.969, 10.394, 9.829], [8.296, 5.601, 14.0], [0.009, 7.148, 16.135], [2.144, 8.917, 16.411], [2.088, 10.325, 14.187], [4.175, 0.094, 9.841], [4.145, 1.569, 12.028], [6.269, 2.8, 12.071], [6.216, 4.138, 9.824], [4.175, 0.113, 14.198], [4.269, 1.575, 16.393], [6.273, 3.041, 16.431], [6.329, 4.144, 14.153], [4.096, 5.895, 9.809], [4.135, 7.327, 11.997], [6.272, 8.83, 11.975], [6.341, 10.349, 9.82], [4.183, 5.712, 14.08], [4.166, 7.21, 16.287], [6.192, 8.919, 16.408], [6.231, 10.283, 14.153], [-0.005, 0.002, 18.55], [0.007, 1.527, 20.577], [2.092, 2.986, 20.574], [2.096, 4.43, 18.503], [0.009, 0.039, 22.648], [0.007, 1.516, 24.725], [2.085, 2.992, 24.725], [2.085, 4.47, 22.649], [0.003, 0.055, 26.818], [-0.001, 1.536, 28.898], [2.085, 3.003, 28.899], [2.085, 4.459, 26.809], [0.0, 0.047, 30.97], [0.005, 1.399, 33.118], [2.06, 2.873, 32.985], [2.076, 4.467, 31.0], [-0.014, 5.796, 18.589], [0.001, 7.414, 20.545], [2.091, 8.884, 20.513], [2.099, 10.374, 18.452], [0.007, 5.946, 22.636], [0.005, 7.406, 24.722], [2.084, 8.877, 24.713], [2.085, 10.328, 22.623], [0.003, 5.926, 26.794], [-0.0, 7.39, 28.875], [2.084, 8.852, 28.855], [2.085, 10.35, 26.793], [0.002, 5.946, 30.979], [0.016, 7.422, 33.046], [2.064, 8.888, 32.951], [2.079, 10.363, 30.903], [4.181, 0.033, 18.564], [4.169, 1.527, 20.6], [6.245, 2.987, 20.523], [6.243, 4.354, 18.378], [4.165, 0.028, 22.654], [4.165, 1.52, 24.714], [6.249, 2.989, 24.687], [6.251, 4.469, 22.606], [4.166, 0.055, 26.797], [4.167, 1.536, 28.864], [6.243, 3.013, 28.868], [6.246, 4.459, 26.773], [4.161, 0.044, 30.924], [4.15, 1.465, 33.003], [6.257, 2.839, 32.921], [6.246, 4.47, 30.969], [4.191, 5.831, 18.545], [4.175, 7.408, 20.538], [6.246, 8.889, 20.551], [6.238, 10.344, 18.473], [4.167, 5.94, 22.632], [4.166, 7.406, 24.718], [6.248, 8.875, 24.728], [6.251, 10.339, 22.648], [4.166, 5.928, 26.796], [4.165, 7.382, 28.887], [6.242, 8.861, 28.875], [6.245, 10.35, 26.807], [4.159, 5.947, 31.006], [4.142, 7.456, 33.059], [6.254, 8.846, 32.98], [6.243, 10.352, 30.94]]}, "run_times": ["r²SCAN+rVV10 relaxation of a strained layer in VASP, 2 runs (4 to 32 atoms): 53 to 1,586 s each on 16 vCPUs (AMD EPYC, Intel Xeon).", "r²SCAN and HSE06 levels of a strained layer in VASP, 2 runs (4 to 32 atoms): 90 to 1,680 s each on 16 vCPUs (AMD EPYC, Intel Xeon).", "r²SCAN levels of a strained layer, without and with spin–orbit coupling, in VASP, 2 runs (4 to 32 atoms): 52 to 993 s each on 16 vCPUs (AMD EPYC, Intel Xeon).", "r²SCAN relaxation of the superlattice in VASP (128 atoms): 2,864 s on 60 vCPUs (Intel Xeon)."]}